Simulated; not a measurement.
{"formula": "CaLaPd", "space_group": "P2_1/c", "property": "electric field gradients and quadrupole couplings", "method": {"name": "r²SCAN", "program": "our DFT code", "known_error": "In our tests on 74 crystals, 83 quadrupole couplings of various elements lay typically 10% from the measured ones, and within 25% four times in five, though small ones can be far off."}, "notes": ["The gradients are for atoms at rest. Vzz is the tensor's principal value of largest size. A coupling is the size of eQVzz/h, for the isotope's tabulated quadrupole moment Q (Stone, IAEA, INDC(NDS)-0833, 2021).", "The gradient at Pd is what is left of large parts that cancel. In our repeats of gradients over 0.3 × 10²¹ V/m² that passed our other checks, our DFT code's and VASP's sizes differed by over a quarter at 3 of 36 sites of Pd and 12 of 55 of Pt."], "caution": "Some of these results are doubtful; see the notes after them.", "structure": {"cell": {"a": 7.051, "b": 7.298, "c": 7.335, "beta": 97.24}, "sites": [["Ca", "4e", 0.1796, 0.1735, 0.3395], ["La", "4e", 0.3194, 0.6876, 0.4805], ["Pd", "4e", 0.4398, 0.0406, 0.687]], "relaxed_in": "r²SCAN", "starting_structure": "a calculated one from the Alexandria database"}, "values": {"sites": {"Ca": {"Vzz_1e21_V_per_m2": 1.91, "asymmetry": 0.17, "isotope": "43Ca", "quadrupole_coupling_size_MHz": 1.88, "highest_NQR_line_MHz": 0.403}, "La": {"Vzz_1e21_V_per_m2": -6.93, "asymmetry": 0.57, "Vzz_axis": "at 68° to its shortest bond (to Pd)", "isotope": "139La", "quadrupole_coupling_size_MHz": 34.5, "highest_NQR_line_MHz": 7.15}, "Pd": {"Vzz_1e21_V_per_m2": -8.81, "asymmetry": 0.97, "isotope": "105Pd", "quadrupole_coupling_size_MHz": 141, "highest_NQR_line_MHz": 37.4}}}, "ground_state": {"method": "r²SCAN", "program": "our DFT code", "energy_above_hull_meV_per_atom": 63, "magnetic_order": "none"}, "notes_on_the_results": {"notes": ["At Ca and Pd, a coarser mesh of k-points may change the gradient by up to a quarter, or by 0.04 × 10²¹ V/m² where it is small.", "Where the asymmetry is near 1, Vzz's sign and axis say little."]}, "run_times": {"this_property": ["Our DFT code, r²SCAN single point with electric field gradients, 2 runs (12 atoms): 18 s (240 k-points) and 55 s (504 k-points) on 16 vCPUs (Intel Xeon)."]}}